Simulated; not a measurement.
{"formula": "NiSi", "space_group": "Pnma", "property": "Seebeck coefficient against doping and temperature", "of": {"carriers": "holes"}, "method": {"name": "Boltzmann equation at a constant relaxation time, on r²SCAN's bands with spin–orbit coupling", "program": "The DFT code and BoltzTraP2 26.3.1", "known_error": "In our tests on six undoped semimetals at 300 K, it had the wrong sign in four, and missed the measured coefficients by 9 to 177 μV/K. In later tests with the DFT code on ScAs and WSi₂, whose bands overlap by over 1 eV, it had the right signs, and missed their small coefficients by up to 7 μV/K. Our only test on a doped crystal whose bands overlap by over 0.1 eV in r²SCAN was Cu₃SbSe₄, which is really a semiconductor, and there it missed measured coefficients by up to 340 μV/K."}, "notes": ["Each mass is that of one parabolic band with as many holes and the same conductivity or Seebeck coefficient. Those are of the holes alone, and count the undoped crystal's own among them. The Seebeck mass is null where no such band was found.", "The values without an axis are for grains of all orientations side by side.", "While one sign of carrier conducts, the coefficient depends on how the relaxation time changes with energy, and not on its length. The second set of values has scattering in proportion to the density of states, which in doped crystals missed measurements by more, nearly always falling short, and sometimes had the wrong sign. Among undoped semimetals it had the measured sign in CoSi, NbP, NbAs, TaAs and ScAs, but on r²SCAN's bands not in Fe₂VAl.", "Doping only moves the Fermi level in the static crystal's bands, which is crude at 10²¹ per cm³. Phonon drag and polarons are left out, and whether the crystal can be so doped or so heated isn't calculated."], "caution": "Some of these results are doubtful; see the notes after them.", "values": {"seebeck_coefficient_microvolt_per_K": null}, "structure": {"cell": {"a": 5.104, "b": 3.354, "c": 5.558}, "sites": [["Ni", "4c", 0.0078, 0.25, 0.1888], ["Si", "4c", 0.1787, 0.25, 0.5841]], "relaxed_in": "r²SCAN", "starting_structure": "a measured one from the Crystallography Open Database"}, "ground_state": {"method": "r²SCAN", "program": "dft", "energy_above_hull_meV_per_atom": 0, "magnetic_order": "none"}, "notes_on_the_results": {"notes": ["The interpolation misses further points by about 33 meV and puts a band edge 103 meV beyond every calculated level, which is more than our check allows. So the figures are only a guide, and aren't counted as this crystal's values.", "The undoped crystal's own electrons and holes change the coefficient by 10 μV/K or more up to 10²¹ per cm³ at 300 K, up to 10²¹ at 600 K and up to 10²¹ at 900 K, and the second set's often at heavier doping and lower temperature too. Those values, of which some even have their sign reversed, hang on the overlap, and on giving electrons and holes the same relaxation time.", "The bands have an overlap of 2.10 eV, against an overlap of 1.92 eV without spin–orbit coupling. A narrow gap or an overlap can change much with the method, and these results with it.", "Within 0.3 eV of their top, the valence bands have maxima at a point near k = (0.5, 0, 0.22) (2 valleys), at a point near k = (0.5, 0, 0.38) (2 valleys, 0.09 eV lower) and at a point near k = (0.5, 0, 0.19) (2 valleys, 0.12 eV lower). Here k is in the reciprocal axes of the conventional cell. Valleys with a barrier of under 15 meV between them count as one.", "BoltzTraP2 interpolated the bands from 740 k-points that symmetry leaves distinct, and misses further points in and around the overlap by about 33 meV.", "If the real crystal has a gap, even HSE06 may leave it too narrow or closed, since the structure was relaxed without one, which can move the bonds that set it.", "The undoped values hang on the overlap, and the coefficient above all on the assumption that electrons and holes have the same relaxation time.", "No doping that was calculated gives the coefficient the carriers' own sign, so they have no power factor.", "The remaining notes are on the crystal's structure and ground state.", "Learned potentials relaxed some other structures of this formula and put them higher, and DFT didn't calculate them, so one may still be lower."]}, "run_times": {"this_property": ["r²SCAN+SOC single point with band energies, 4 runs (8 atoms, 540 k-points): from 16 s (bands at 81 k-points) to 25 s (bands at 278 k-points) on 16 vCPUs (AMD EPYC), summing to 82 s.", "BoltzTraP2, band interpolation and Boltzmann transport (8 atoms, 10 bands, 740 irreducible k-points): 40 s on 4 vCPUs (Intel Xeon).", "BoltzTraP2, band interpolation and search for valleys (8 atoms, 10 bands, 740 irreducible k-points): 33 s on 4 vCPUs (Intel Xeon).", "Together these used 27 vCPU-minutes."]}}